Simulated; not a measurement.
{"film": "amorphous InGaZnO₄", "defect": "one added H", "method": "Plane-wave PAW DFT in VASP 6.6.1, with the potentials In_d, Ga_d_GW, Zn, O and H, at 450 eV, in a periodic amorphous cell of about 72 metal atoms, made self-consistent at the one k-point (¼, ¼, ¼). Each run begins with a rough one in PBEsol, which in a charged cell gives a BRMIX warning, as it starts from neutral atoms. Every run is a single point at a structure that r²SCAN relaxed in our DFT code, in a cell that a learned potential had quenched. A defect's structure is a minimum from a search about one site. It needn't be the lowest there, nor its charge the stable one. The cell has one defect for about 100 O, and a uniform background cancels any charge. Its O are matched to the perfect film's by the least movement, which also names any vacant site, and a distance from the defect is from the nearest of that site and its H. r²SCAN and LAK are meta-GGAs, and HSE06 is a screened hybrid. A quadrupole coupling, as NMR sees it, is C_Q = eQV_zz/h, where V_zz is the largest principal value in size of the electric field gradient at the nucleus, with the atoms at rest and no spin. η is that tensor's asymmetry, from 0 to 1, and near 1 the sign of C_Q means little. Q is 2.85783 for ²H, −25.58 for ¹⁷O, 772 for ¹¹⁵In, 107 for ⁷¹Ga and 122 for ⁶⁷Zn, in mb (Pyykkö, Mol. Phys. 116, 1328, 2018), the last good to 8%. The cores are frozen, so their polarisation is left out. The atoms described are any H, any hydroxyl's O, the nearest metal to any H on metal and, where electrons are trapped, the nearby metal or pair of metals whose spheres gain most s electrons in r²SCAN. Beside an H, those must also match the metals that hold the electrons in our DFT code. If that leaves no O or no metal, the most changed one is added, which is that within 4 Å whose 1s level the defect moves most, up or down. In, Ga and Zn count as bonded to O within 2.65, 2.35 and 2.5 Å, and to H within 2.45, 2.2 and 2.25, and H to O within 1.3.", "film's_making": "The film is modelled by 8 cubic, periodic and stoichiometric cells of 168 atoms, with no surface and no hydrogen of their own. A learned potential cooled each from a melt, at 10 K/ps from 1,900 to 700 K, at no pressure. r²SCAN relaxed the cells to zero pressure, though a cube keeps a shear stress of about 1 GPa, and aged them: it put a vacancy (neutral, and +2) or a proton at each O, or a hydride beside each metal atom, relaxed, undid that and relaxed again, and kept any form that was over 0.04 eV lower with no O–O or metal–metal bond. A wider search can still find lower ones. A sputtered or ALD film isn't made so, and its structure may differ.", "known_errors": "Against PySCF's r²SCAN with all electrons in 11 small molecules, the gradients at In, Ga and Zn were on average 10 to 12% too small with the usual potentials, and 2 to 4% with semicore ones, which free the next s and p shells. With either they were about 4% too small at O, and 3% too large at H. In four cells of amorphous InGaZnO₄, semicore potentials raised In's by 10%, Ga's by 9% and Zn's by 4%. No value here is corrected for that. In five defects' cells with the usual potentials, a cutoff of 600 eV or four k-points moved an element's in r²SCAN by under 1% on average. No larger cell was tried, and no second code has repeated a film.", "lab_check": "Against seven measured couplings of Zn, Ga and O in crystalline oxides and hydroxides, r²SCAN's median miss was 20%, which misses our bar of 15%, LAK's 20% and HSE06's 18%. r²SCAN's were 20 to 26% too small at three Ga, 43% at the one Zn, and up to 17% too large at three O. With semicore potentials, which we tried afterwards, its median miss was 18%. We found none at In or H, or in a film.", "series": "Quadrupole couplings: added H atoms in amorphous InGaZnO₄", "cell": {"name": "cell 7, site 140", "atoms_with_no_defect": "In24 Ga24 Zn24 O96", "side_Å": 12.85, "film's_density_g/cm³": 5.84}, "charge": "−1", "hydrogen_is": "a hydroxyl", "atoms_within_4_Å_of_the_defect_or_described_below,_by_their_numbers_in_this_cell,_xyz_in_Å": "H 168: 0.00 0.00 0.00; O 167: 0.30 -0.58 0.74; O 142: -0.41 0.52 -1.75; Ga 27: -0.76 -0.24 2.29; In 9: 0.48 -2.54 -0.34; O 159: -1.57 -2.02 -0.97; Zn 61: 1.29 -0.05 -2.43; Ga 32: -2.02 -0.45 -1.81; O 140: -2.42 0.27 1.79; O 76: -1.48 2.75 -0.14; In 0: -0.28 2.65 -1.87; O 87: 3.03 0.11 -1.39; O 96: 1.62 -2.06 -2.08; O 102: 0.42 0.74 3.31; O 75: 2.55 1.56 1.86; In 1: 2.35 -0.68 2.58; Ga 45: 0.94 2.50 2.45; O 137: 1.79 2.76 -1.60; In 13: -3.21 1.74 0.45; O 72: -3.47 0.54 -1.23; Zn 49: 2.61 2.73 0.21; O 158: -0.10 -3.62 1.37; O 103: 2.56 -2.90 0.68; O 144: -1.30 -1.71 3.35", "about_this_form": ["A wider search in r²SCAN has since found a lower form at this site and charge.", "In r²SCAN this form's highest filled level lies over the conduction edge or within 0.3 eV of it, so in a larger cell the band may take its electrons.", "Its H is bonded as at charge +1, and metals nearby trap the two further electrons. Except in Ga-rich films with no In, such forms nearly always lie over their site's form at +1 in HSE06, even with the Fermi level at the conduction edge."], "nuclei": [{"nucleus": "²H of atom 168", "is": "a hydroxyl's H", "neighbours_(and_how_many_O_each_metal_has)": "nearest O at 0.988 and 1.87 Å; its O has Ga at 1.90 Å (4 O), In at 2.25 Å (6 O)", "C_Q_MHz": {"r²SCAN": 0.23, "LAK": 0.229, "HSE06": 0.231}, "η": {"r²SCAN": 0.08, "LAK": 0.09, "HSE06": 0.08}}, {"nucleus": "¹⁷O of atom 167", "is": "a hydroxyl's O", "neighbours_(and_how_many_O_each_metal_has)": "Ga at 1.90 Å (4 O), In at 2.25 Å (6 O); H at 0.988 Å", "from_the_defect_Å": 0.99, "in_the_perfect_film": "Ga at 1.85 Å (4 O), In at 2.11 Å (5 O), In at 2.13 Å (5 O)", "moved_from_there_Å": 0.54, "in_the_perfect_film_in_r²SCAN": {"C_Q_MHz": 5.21, "η": 0.3}, "C_Q_MHz": {"r²SCAN": 6.39, "LAK": 6.29, "HSE06": 6.53}, "η": {"r²SCAN": 0.74, "LAK": 0.82, "HSE06": 0.72}}, {"nucleus": "¹¹⁵In of atom 1", "is": "a metal with a share of the trapped electrons", "neighbours": "O at 2.32, 2.37 and 2.51 Å; nearest metal Zn at 3.05 Å", "from_the_defect_Å": 3.56, "in_the_perfect_film": "O at 2.11, 2.16, 2.17, 2.19 and 2.30 Å; nearest metal Zn at 3.09 Å", "moved_from_there_Å": 1.33, "s_electrons_gained_in_r²SCAN": 0.41, "in_the_perfect_film_in_r²SCAN": {"C_Q_MHz": -135, "η": 0.83}, "C_Q_MHz": {"r²SCAN": 230, "LAK": 227, "HSE06": 236}, "η": {"r²SCAN": 0.8, "LAK": 0.86, "HSE06": 0.81}}], "other_atoms_within_4_Å": {"columns": "the atom (and its neighbours), its distance from the defect in Å, C_Q in MHz in the perfect film in r²SCAN, the same here in r²SCAN, LAK and HSE06, and η here in r²SCAN", "rows": ["O 142 (InGaZn) 1.87 5.18 3.94 3.63 4.11 0.80", "Ga 27 (4 O) 2.42 -15.8 -19.7 -19.7 -20.5 0.45", "In 9 (6 O, was 5 O) 2.61 -96 -178 -178 -184 0.60", "O 159 (InGaZn) 2.74 5.85 6.07 5.61 6.31 0.53", "Zn 61 (4 O) 2.75 23.4 22.6 23.0 23.1 0.80", "Ga 32 (4 O) 2.75 -12.5 -16.4 -16.3 -17.1 0.46", "O 140 (In2Ga) 3.02 5.86 6.01 5.54 6.29 0.31", "O 76 (In3) 3.12 4.79 5.32 4.92 5.60 0.66", "In 0 (5 O) 3.25 170 142 139 149 0.20", "O 87 (InGaZn, was In2Ga) 3.33 6.48 3.32 3.02 3.50 0.62", "O 96 (In3Zn) 3.35 -2.98 3.77 3.57 3.91 0.71", "O 102 (In2Ga2, was InGa2) 3.42 5.18 -3.92 -3.72 -4.20 0.82", "O 75 (InGaZn2) 3.52 -1.91 -2.07 -1.97 -2.14 0.49", "Ga 45 (5 O) 3.63 15.4 18.2 18.1 18.9 0.40", "O 137 (In2Zn, was In2GaZn) 3.66 2.83 4.36 4.11 4.55 0.55", "In 13 (5 O, was 4 O) 3.68 178 -196 -194 -207 0.70", "O 72 (InGaZn) 3.72 5.18 5.08 4.70 5.34 0.45", "Zn 49 (4 O) 3.78 -25.7 28.8 29.2 29.0 0.46", "O 158 (In2GaZn) 3.87 2.69 1.99 1.84 2.12 0.94", "O 103 (In2Ga) 3.93 4.72 4.45 4.24 4.83 0.68", "O 144 (InGa2Zn) 3.98 4.33 -4.37 -4.18 -4.53 0.86"]}, "run_times": ["r²SCAN ground state, with core levels and field gradients, in VASP, 2 runs (168 to 169 atoms): 541 to 829 s each on 16 vCPUs (AMD EPYC).", "LAK ground state, with core levels and field gradients, in VASP (169 atoms): 1,125 s on 16 vCPUs (AMD EPYC).", "HSE06 ground state, with core levels and field gradients, in VASP (169 atoms): 3,065 s on 16 vCPUs (Intel Xeon)."]}